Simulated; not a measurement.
{"formula": "LiAgPb2F6", "space_group": "R-3", "property": "effective masses", "method": {"name": "r²SCAN without spin–orbit coupling or phonons, as the bare bands' conductivity masses, averaged over each edge's carriers at 300 K", "program": "The DFT code and BoltzTraP2 26.3.1"}, "notes": ["A carrier's mass is the harmonic mean over directions.", "The distance to the next band is the least at one k-point, among the states within 0.1 eV of the edge.", "Spin–orbit coupling on its heavy atoms can change the masses markedly.", "Spin–orbit coupling splits a degenerate valence top, and can make the holes' density-of-states mass lighter.", "Values are capped at 50 mₑ. A heavier mass is only rough, and the interpolation's noise can make it far too light.", "Coordinates of k are in the reciprocal axes of the conventional cell.", "The remaining notes are on the crystal's structure and ground state.", "r²SCAN puts Cu's and Ag's filled d levels too high, so such a compound's gap is typically 1 to 2 eV too narrow, and can close.", "With spin–orbit coupling a gap in r²SCAN is usually too narrow, so it needn't be nearer the real one than the gap without."], "caution": "Some of these results are doubtful; see the notes after them.", "values": {"electron_mass_mₑ": 0.92, "electron_masses_by_direction_mₑ": {"in the ab plane": 0.98, "along c": 0.82}, "electron_density_of_states_mass_mₑ": 2.1, "effective_density_of_conduction_states_at_300_K_per_cm3": 7.6e+19, "conduction_bottom_at": "zone-boundary point k = (0, 0.5, 1)", "distance_to_the_next_conduction_band_eV": 0.75, "hole_mass_mₑ": 20, "hole_masses_by_direction_mₑ": {"in the ab plane": 16, "along c": "over 50"}, "hole_density_of_states_mass_mₑ": 30, "effective_density_of_valence_states_at_300_K_per_cm3": 4.1e+21, "valence_top_at": "Γ", "distance_to_the_next_valence_band_eV": 0.0}, "structure": {"cell": {"a": 6.245, "c": 13.021}, "sites": [["Li", "3a", 0, 0, 0], ["Ag", "3b", 0, 0, 0.5], ["Pb", "6c", 0, 0, 0.2324], ["F", "18f", 0.0329, 0.2672, 0.0961]], "relaxed_in": "r²SCAN", "starting_structure": "a calculated one from the Alexandria database"}, "ground_state": {"method": "r²SCAN", "program": "dft", "energy_above_hull_meV_per_atom": 30, "magnetic_order": "none"}, "notes_on_the_results": {"notes": ["Holes, whose edge lies at Γ: 15.5 mₑ in the ab plane and 55 along c, with a harmonic mean of 20.4. Their density-of-states mass, with all bands and valleys, is 29.7 mₑ. Two bands meet at the edge, to within 5 meV.", "The remaining notes are on the crystal's structure and ground state.", "The crystal's relaxation began in space group P-1 with 10 atoms in the primitive cell, and ended within 0.03 Å of the higher symmetry of space group R-3."], "on_the_method": {"known_error": "We have no test on bands as narrow as its holes', whose masses depend strongly on the functional, and whose real carriers often hop as small polarons."}}, "run_times": {"this_property": ["r²SCAN single point with band energies (10 atoms, 4×4×4 k-mesh, bands at 70 k-points): 12 s on 4 vCPUs (Intel Xeon).", "r²SCAN single point with band energies, 4 runs (10 atoms, 4×4×4 k-mesh): from 6 s (bands at 297 k-points) to 22 s (bands at 320 k-points) on 16 vCPUs (Intel Xeon), summing to 45 s.", "BoltzTraP2, band interpolation and Boltzmann transport (10 atoms, 3 bands, 593 irreducible k-points): 6 s on 4 vCPUs (AMD EPYC).", "Together these used 13 vCPU-minutes."]}}